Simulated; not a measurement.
{"formula": "InGaAs2", "space_group": "I-42d", "property": "point defect", "of": {"defect": "Ni on Ga's site"}, "method": {"name": "HSE06 supercell at one k-point, with the atoms held where r²SCAN+rVV10 left them after a search in PBEsol, and corrected for its size", "program": "VASP 6.6.1, with our DFT code for the band gap and the permittivities, our DFT code for the step to the valence-band top, and pydefect 0.10.1 for the correction", "known_error": "Twelve levels of V to Ni in five semiconductors, none an oxide or halide, lay 0.2 eV too near the valence band on average and up to 0.75. Any check of this hybrid's levels against measurement, here or in the notes, used r²SCAN's step from the supercell's highest filled level to the valence-band top. None was repeated with the hybrid's own step, which is used here. That step is calculated in our DFT code, and is taken to be the same in VASP."}, "notes": ["Where Ni has a partly filled d or f shell, its levels are less sure, since its structures and spins are r²SCAN's, and a hybrid too can misplace such a shell.", "Only the nearest neighbours are listed, so longer bonds may be left out."], "caution": "Some of these results are doubtful; see the notes after them.", "values": {"host_band_gap_eV": 0.86, "stable_charges": [0, -1], "transition_levels": [{"charges": "0/-1", "above_valence_band_eV": 0.24, "below_conduction_band_eV": 0.62}]}, "structure": {"cell": {"a": 5.875, "c": 11.654}, "sites": [["In", "4a", 0, 0, 0], ["Ga", "4b", 0, 0, 0.5], ["As", "8d", 0.2757, 0.25, 0.125]], "relaxed_in": "r²SCAN+rVV10", "starting_structure": "a calculated one from the Alexandria database"}, "ground_state": {"method": "r²SCAN+rVV10", "program": "our DFT code", "energy_above_hull_meV_per_atom": 8, "magnetic_order": "none"}, "notes_on_the_results": {"notes": ["Charges from +3 to −3 were calculated, in a supercell of 48 atoms whose images lie 11.0 Å apart. There, at one mean-value k-point, away from Γ, VASP relaxed 29 defect structures with PBEsol, and then, with r²SCAN+rVV10, the best at each charge that the defect held. A relaxation stops, often at its first step in the second functional, once it is predicted to gain under 4 meV more in the first or 8 meV in the second, and that gain is counted. One that runs out of steps may have up to 50 meV left. The size correction (after Kumagai and Oba) uses a static permittivity of 13.8 to 13.9 by axis, from our DFT code's perturbation theory with r²SCAN. That functional gives this crystal a direct gap of only 0.53 eV, so the permittivity is a rough one, from a coarse k-mesh that avoids the points of high symmetry.", "VASP then ran HSE06 on five of the defect's structures and on the perfect cell, with the atoms held. Those are the states that were stable in r²SCAN or might become so, and the hybrid hasn't tested any other charge. The valence-band top is the perfect cell's highest level, moved by HSE06's own step from its k-point to the true top, and the gap of 0.9 eV is HSE06's by our DFT code. The step from the perfect cell's highest filled level to the valence-band top is 0.23 eV, by two HSE06 runs in our DFT code on r²SCAN+rVV10's structures: the perfect supercell at its one k-point, and the crystal's own cell on a k-mesh. Having only one k-point shifts that level, usually downwards through the exact exchange, and counting the step from it cancels that error.", "As the Fermi level rises through the gap, the defect's charge goes from 0 to −1. (0/−1) lies 0.24 eV above the valence-band top and 0.62 eV below the conduction-band bottom. No positive state was found to be stable in the gap (though the crossing (+1/0) lies only 0.04 eV inside the valence band).", "Counting from the valence-band top, the study from r²SCAN+rVV10's energies, in the same gap, has (0/−1) at 0.43 eV.", "At a charge of −1, with two unpaired electrons and 78% of the atoms' spin on one Ni, it has 4 As at 2.33 Å, where Ga had 4 As at 2.45 Å. At a charge of 0, with three unpaired electrons and 59% of the atoms' spin on one Ni, it has 4 As at 2.33 Å, where Ga had 4 As at 2.45 Å.", "The remaining notes are on the crystal's structure and ground state.", "Only estimates put some other structures of this formula higher, so one may still be lower. They rest partly on a stored DFT result in our DFT code's r²SCAN, shifted by a fit to the scale of our DFT code's r²SCAN+rVV10, and partly on a structure that a learned potential relaxed, and DFT didn't.", "At its size, the gap in r²SCAN+rVV10 is typically 20 to 40% too narrow, by our tests, and can be under half the real one."]}, "run_times": {"this_property": ["Our DFT code, r²SCAN single point, 2 runs (8 atoms): 7 s (75 k-points) and 13 s (200 k-points) on 4 vCPUs (AMD EPYC).", "Our DFT code, r²SCAN single point with band energies, 3 runs (8 atoms): from 10 s (5×5×5 k-mesh, bands at 4 k-points) to 21 s (147 k-points, bands at 70 k-points) on 4 vCPUs (AMD EPYC), summing to 42 s.", "Our DFT code, HSE06 single point (8 atoms, 75 k-points): 31 s on 16 vCPUs (AMD EPYC).", "Our DFT code, r²SCAN DFPT permittivity and Born charges with their ground state (8 atoms, 75 k-points): 9.6 min on 4 vCPUs (AMD EPYC).", "Our DFT code, r²SCAN DFPT Γ-point phonons with their ground state (8 atoms, 75 k-points): 8.4 min on 16 vCPUs (AMD EPYC).", "pydefect, finite-size charge corrections, 36 runs: 2 to 3 s each on 4 vCPUs, summing to 84 s.", "Our DFT code, HSE06 single point of the perfect supercell for the step to the valence-band top (48 atoms, 1 k-point): 11 s on 16 vCPUs (Intel Xeon).", "Our DFT code, HSE06 single point with band edges for the step to the valence-band top (8 atoms, 125 k-points): 9 s on 16 vCPUs (Intel Xeon).", "Its runs, timed or not, include those on the perfect crystal, and the semilocal search for the defect's structures."]}}